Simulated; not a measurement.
{"formula": "LaNi3Si2", "space_group": "P6_3/mmc", "property": "optical response and colour of a metal", "method": {"name": "r²SCAN", "program": "dft", "known_error": "In our tests on 21 metals, its reflectance near 633 nm missed the measured one by 4 percentage points in the median, but by 19 to 28 in copper, TiN and AuAl₂, and in an earlier test by 38 in VN."}, "notes": ["The spectrum is that of independent particles, without local fields or spin–orbit coupling. The free electrons' damping isn't calculated, but taken as 0.1 eV. The transitions between bands are smeared by 0.1 eV, and their lifetimes, which would smooth peaks and dips, are left out.", "A reflectance is a flat surface's at normal incidence, and the colour is that of its mirror reflection in daylight. They and ε are means over polarisations. The film is free-standing and has that mean ε, and the sunlight is AM1.5G. The sphere is far smaller than the wavelength, and a value for a range is a mean over photon energy.", "r²SCAN misplaces the f levels of La, so the transitions from or to them are unreliable.", "The lowest plasmon is taken as the first energy at which ε₁ rises through zero with an ε₂ under 2, or under 5 if that zero is sharp. The strongest peak of energy loss can lie far higher. Over 8 eV ε₁ often grazes zero, so the plasmon can be many eV wide, and another zero could have counted. Its energy hasn't been tested against measurement."], "values": {"unscreened_plasma_energy_of_free_electrons_eV": 4.68, "least_unscreened_plasma_energy_over_polarisations_eV": 3.57, "polarisation_of_plasmon_and_onset": "across c", "lowest_plasmon_eV": 15.5, "interband_onset_eV": null, "reflectance_percent": {"450 nm": 48, "550 nm": 47, "633 nm": 49, "650 nm": 50}, "permittivity_at_633_nm": {"ε1": 0.45, "ε2": 14}, "interband_ε2": {"0.5 eV": 65, "0.75 eV": 36, "1 eV": 25, "1.25 eV": 17, "1.5 eV": 12, "2 eV": 14, "3 eV": 9.2, "5 eV": 9.1}, "colour_CIELAB": {"L*": 75, "a*": 1, "b*": 0, "C*": 1}, "sunlight_absorbed_by_an_opaque_piece_percent": 42, "daylight_through_a_10_nm_film_percent": 32, "width_of_hyperbolic_range_eV": 0.0, "absorption_of_a_small_sphere_in_water_um2_per_um3": {"400 to 700 nm": 21, "700 to 1350 nm": 7.2}, "mean_interband_ε2_from_800_to_2500_nm": 28}, "structure": {"cell": {"a": 3.947, "c": 13.699}, "sites": [["La", "2b", 0, 0, 0.25], ["Ni", "2a", 0, 0, 0], ["Ni", "4f", "1/3", "2/3", 0.0755], ["Si", "4f", "1/3", "2/3", 0.5928]], "relaxed_in": "r²SCAN", "starting_structure": "a calculated one from the Alexandria database"}, "ground_state": {"method": "r²SCAN", "program": "dft", "energy_above_hull_meV_per_atom": 29, "magnetic_order": "none"}, "notes_on_the_results": {"notes": ["The free electrons' plasma energy is 4.68 eV (5.1 across c and 3.6 along c). The plasmon is given for light polarised across c, where the crystal conducts best. That polarisation's ε₁ first rises through zero at 3.22 eV, but with an ε₂ of 8.1 that is too damped to count as a plasmon. The lowest zero that is sharp, or has little loss, is the plasmon at 15.50 eV.", "Up to 8 eV, the mean ε₂ of the transitions between bands has a local peak of 9.4 at 5.0 eV. For light polarised across c, the ε₂ of the transitions between bands is already over 1 at 0.3 eV, the lowest energy that is looked at, so no onset is given. A clear window, in which it stays under 1 just above the plasmon, is looked for only where the plasmon lies under 5 eV.", "At 633 nm, by axis, ε is −2.5 + 11i across c and 6.4 + 19i along c.", "Between 0.5 and 5 eV, a small sphere of it in water absorbs with its most prominent peak at 4.40 eV, where its cross-section for each volume is 45 μm² per μm³ and ε is 0.50 + 6.8i for the polarisation that absorbs most. The sphere's plasmon needs ε₁ near −3.5 and a small ε₂.", "From 1.20 eV to 2.44 eV, ε₁ is negative for one polarisation and positive for another, and that is the widest of several such stretches. But to count as hyperbolic it has to be larger in size than ε₂ in both, and no such range is 0.05 eV wide. Within that stretch it comes nearest at 1.73 eV, where ε is −5.5 + 11i across c and 7.2 + 15i along c."]}, "run_times": {"this_property": ["r²SCAN single point with independent-particle optics (12 atoms, 484 k-points, 187 bands, k·p interpolation between the k-points): 2.6 min on 4 vCPUs (AMD EPYC)."]}}